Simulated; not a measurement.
{"formula": "Mn(OH)Cl", "space_group": "Pnma", "property": "magnetic ground state among collinear orders", "method": {"name": "r²SCAN+U+rVV10 (U = 1.7 eV on Mn)", "program": "dft", "known_error": "On oxides and halides with a U in our tests, it told rightly whether a magnet has a net moment or is an antiferromagnet in 158 of 184, missed measured ordered moments by 0.3 μB on average, and gave an order to 10 of 11 that really have none. Its competing phases and elements may have used one too. Put on one zero, their energies agreed within 0.13 meV per atom in nine of ten, but about one magnetic run in fifty ended in another state."}, "notes": ["The moments are spins alone, and a site's is that within a sphere whose radius is about 0.4 of its atom's shortest bond.", "In our tests on oxides of divalent Mn or Ni, the gap in r²SCAN with a U was mostly too narrow, by up to 1.8 eV."], "caution": "Some of these results are doubtful; see the notes after them.", "values": {"magnetic_order": "antiferromagnetic", "kind_of_order_is_decided_in_this_method": true, "net_moment_μB_per_formula_unit": 0.0, "site_moments_μB": {"Mn": [4.2, -4.2]}, "list_of_orders": [{"order": "the ground state's order (spins opposed in half of the Mn–Mn pairs at 3.24 Å, all at 5.87 Å and none at 6.35 Å)", "energy_meV_per_magnetic_atom": -3.1}, {"order": "spins opposed in half of the Mn–Mn pairs at 3.24 Å, none at 5.87 Å and none at 6.35 Å", "energy_meV_per_magnetic_atom": -3.0}, {"order": "spins opposed in half of the Mn–Mn pairs at 3.24 Å, all at 5.87 Å and all at 6.35 Å", "energy_meV_per_magnetic_atom": -3.0}, {"order": "spins opposed in half of the Mn–Mn pairs at 3.24 Å, none at 5.87 Å and all at 6.35 Å", "energy_meV_per_magnetic_atom": -2.9}, {"order": "parallel spins", "energy_meV_per_magnetic_atom": 0}, {"order": "spins opposed in all of the Mn–Mn pairs at 3.24 Å, half at 5.87 Å and half at 6.35 Å", "energy_meV_per_magnetic_atom": 0.6}]}, "structure": {"cell": {"a": 6.005, "b": 3.514, "c": 10.655}, "sites": [["Mn", "4c", 0.2246, 0.25, 0.0139], ["O", "4c", 0.4173, 0.25, 0.5929], ["H", "4c", 0.4296, 0.25, 0.6834], ["Cl", "4c", 0.0863, 0.25, 0.3616]], "relaxed_in": "r²SCAN+U+rVV10 (U = 1.7 eV on Mn)", "starting_structure": "a calculated one from the Open Quantum Materials Database"}, "ground_state": {"method": "r²SCAN+U+rVV10", "program": "dft", "energy_above_hull_meV_per_atom": 0}, "notes_on_the_results": {"notes": ["By their coarse meshes of k-points, the list's energies can be several meV off.", "Spins are opposed in half of the Mn–Mn pairs at 3.23 Å and in all at 3.51 Å. The spins form (011) layers 1.6 to 1.8 Å apart, two up and two down.", "This is the lowest state found from 12 collinear starts. The list's distances and energies, per Mn, are from rougher runs with fewer k-points, on the structure relaxed from parallel spins. With the two compared states relaxed and with the full k-points, this state lies 3.6 meV per Mn below parallel spins. The list leaves out further states, from −2.4 up."]}}